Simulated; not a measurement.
{"formula": "NpAgSb2", "space_group": "P4/nmm", "property": "Bader charges", "method": {"name": "r²SCAN, with Bader's analysis of the density", "program": "our DFT code", "known_error": "In our tests on over 100 crystals, our DFT code's and VASP's mean charges of an element differed by 0.01 e in the median, and by about 0.3 e at most, in perchlorates, where our DFT code's match a calculation with all the electrons."}, "notes": ["Sites are numbered by element in the order of the structure's list, and are given only where an element's atoms differ by 0.05 e or more.", "A Bader charge is not an oxidation state: in a salt it's usually smaller, and in an alloy it also counts how the atoms share the space.", "Our own script averages the atoms' charges, and gives any maximum of the density on a bond between two like atoms of a non-metal or metalloid to those atoms.", "Electrons between the atoms, as in an electride, count as an atom's unless the density has a maximum there.", "The values leave out spin–orbit coupling.", "The remaining notes are on the crystal's structure and ground state.", "A partly filled 5f shell has several states in r²SCAN, and a calculation can end in one that is up to 0.1 eV per atom above the lowest, with another gap and another ranking of the magnetic orders. In our tests, r²SCAN's volumes for metals with moments on uranium, plutonium or americium ran from 6% too small to 15% too large.", "The ground state's moments on neptunium are the spins alone, without the orbital moments that spin–orbit coupling brings. The real moments on neptunium, and their order, may be quite different, and in many such metals they vanish.", "DFT can miss strong correlation in the 5f bands of neptunium, so the real states at the Fermi level may be quite different.", "r²SCAN can give a metal moments that are too large, or that the real one lacks, and can choose the wrong order."], "caution": "The crystal's structure or ground state is in some doubt; see the notes after the results.", "values": {"mean_charges_e": {"Np": 1.45, "Ag": -0.15, "Sb": -0.65}, "charges_of_unlike_sites_e": {"Sb1": -0.52, "Sb2": -0.78}, "mean_basin_volumes_Å3": {"Np": 22.9, "Ag": 20.0, "Sb": 29.2}}, "structure": {"origin_choice": 2, "cell": {"a": 4.346, "c": 10.728}, "sites": [["Np", "2c", 0.25, 0.25, 0.2655], ["Ag", "2a", 0.75, 0.25, 0], ["Sb", "2b", 0.75, 0.25, 0.5], ["Sb", "2c", 0.25, 0.25, 0.8226]], "relaxed_in": "r²SCAN", "starting_structure": "a calculated one from the Open Quantum Materials Database"}, "ground_state": {"method": "r²SCAN", "program": "our DFT code", "energy_above_hull_meV_per_atom": 0, "magnetic_order": "antiferromagnetic", "kind_of_order_is_decided_in_this_method": false}, "notes_on_the_results": {"notes": ["The remaining notes are on the crystal's structure and ground state.", "The magnetic order is undecided, since the lowest states are too close to rank with confidence.", "A distortion to a lower symmetry shifts atoms by up to 0.03 Å, which is averaged out in the structure that is given."]}, "run_times": {"this_property": ["Our DFT code, r²SCAN single point with Bader charges (16 atoms, 216 k-points, spin-polarised): 2.6 min on 16 vCPUs (AMD EPYC)."]}}